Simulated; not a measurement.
{"property": "cleavage", "host": "ZrSi2", "host_structure": "C49", "plane": "(0 0 1)", "series": ["The cleavage of C49 ZrSi2", "The cleavage of C49 crystals on (0 0 1)"], "definition": "The work of separation is the energy to part the crystal at a cut, per unit area, and so is the sum of the two new faces' energies. The rigid one moves the two sides apart with no atom relaxed, and the traction is its slope with the opening. The cut is the one with the lowest relaxed work that was found in the plane's own cell, and the lowest work also counts any wider cell that was searched. Griffith's toughness is the stress intensity at which a sharp mode-I crack on this plane releases the lowest work, by anisotropic elasticity in plane strain. It is given as a range over the directions of the crack's front. It leaves out lattice trapping and plastic flow, so a ductile metal's real toughness is far higher. The z axis is the plane's normal, so a slab's upper face is (0 0 1).", "method": "r²SCAN in VASP 6.6.1 (a patched build), on 30 atoms that are 18.3 Å thick, in a cell of 3.69 × 7.66 Å at 76°, with about 12.5 Å of vacuum once they're apart. The learned potential PET-MAD ranked 6 cuts of the plane's own cell, and searched the lowest for other forms, in 154 relaxations from shakes and bursts of heat. It searched 2 doubled cells likewise, for reconstructions and stepped cuts, in 801 more. r²SCAN then relaxed the starts that are listed, and every value and structure here is DFT's. No atom was added or removed, and a reconstruction of a longer period would be missed. Proposed forms in which a layer peels off were left out, since in a metastable crystal they begin another phase. So were clean faces on which the search's heat or hard shakes had put an atom on another element's site, or sunk one metal below another, which takes diffusion. The slab's middle, with 6 of its atoms, was held as in the crystal. The rest was relaxed on 20 k-points, and the energy is on 63 k-points, with Methfessel–Paxton smearing of 0.2 eV and, where its faces differ, a dipole correction. A relaxation had that only if the slab has a gap and its two vacuum levels differ by over 1 eV. The closed cell has the same points in the plane, and its cut was opened by lengthening its third vector, with fewer points along that as it opens, which can move the curve's tail by up to 3% of the work. All values are from plane waves to 600 eV and the PAW datasets Zr_sv_GW and Si. Stresses were corrected for the basis's Pulay stress. Moments, parallel on each face, were tried on any d elements among the atoms that lose bonds. A magnetic state is given if it's over 4 meV lower, so where moments are just setting in, a traction can be too high by a few per cent of the peak. PBEsol, RPBE and r²SCAN+rVV10 repeated the key energies, and the traction at r²SCAN's peak, as single points on its structures, strained to their own lattices, but for r²SCAN+rVV10, which is on r²SCAN's. The other functionals had the starting moments of r²SCAN's magnetic states, and tried no others. Bader's charges are from critic2. Neighbours are listed out to 3.17 Å, or to 1.22 times the nearest one's distance if that is more, and gaps are those on the k-mesh. There is no spin–orbit coupling, zero-point motion or temperature.", "known_errors": "The main method missed its check against published measurements, most of them taken from abstracts or at second hand: Griffith's toughness was off by 64% (1.3 MPa√m) at the median of 12 measured planes of metallic crystals, and too low in 9, as plastic flow adds to the real one, and the order was right in 60% of the pairs whose measurements differ by over 30%. The plane of lowest toughness was one that is seen to cleave most readily in 36 of 47 crystals. In a sample of planes, a finer k-mesh or a thicker slab moved the work by under 1%, but by 3% where a face reconstructs deeply. Single points in a second code, our DFT code, on the same structures gave most works within 2%, and all within about 4%. With dispersion a slab still attracts its images: twice the vacuum raised such functionals' works by up to 0.013 J/m², which is 3% of a layered crystal's. A harder search of the wider cells was then added wherever a wider form competes, except in metallic elements, but such a plane may have a still lower one. The traction is that of the cut of the lowest rigid work, and on the learned potential another cut's peak is over 10% lower in 4% of planes.", "rigid_work_of_separation_J_per_m2": {"r2SCAN": 3.45, "PBEsol": 3.68, "RPBE": 2.96, "r2SCAN+rVV10": 3.88}, "relaxed_work_of_separation_J_per_m2": {"r2SCAN": 3.05, "PBEsol": 3.4, "RPBE": 2.62, "r2SCAN+rVV10": 3.48}, "agreement_on_the_lowest_work": "The methods span 0.86 J/m², or 27% of their mean size.", "peak_traction_GPa": {"r2SCAN": 30.2, "PBEsol": 30.9, "RPBE": 26.9, "r2SCAN+rVV10": 31.0}, "agreement_on_the_traction": "The methods span 4.1 GPa, or 14% of their mean size.", "opening_at_the_peak_r2SCAN_ang": 0.55, "Griffith_toughness_r2SCAN_MPa_sqrt_m": [0.9, 0.93], "stiffness_along_the_normal_r2SCAN_GPa": 297, "cut": {"bonds_broken_in_the_cell": "1 Si–Si of 2.39 Å, 2 Si–Si of 2.60 Å, 4 Zr–Si of 2.72 Å, 2 Zr–Si of 2.82 Å", "outermost_atoms": "1 Zr + 2 Si on both faces", "gap_between_its_atomic_planes_ang": 1.83, "bonds_broken_per_nm2": 32.8, "rigid_work_per_broken_bond_r2SCAN_eV": 0.66}, "perfect_crystal_r2SCAN": {"space_group": "Cmcm (63)", "conventional_cell_to_which_the_indices_refer": {"a_ang": 3.686, "b_ang": 14.869, "c_ang": 3.666}, "atoms": [{"element": "Zr", "neighbours_ang": "4 Si at 2.723, 4 Si at 2.822, 2 Si at 2.981", "bader_charge_e": 1.4}, {"element": "Si", "neighbours_ang": "4 Si at 2.600, 4 Zr at 2.822", "bader_charge_e": -0.55}, {"element": "Si", "neighbours_ang": "2 Si at 2.390, 4 Zr at 2.723, 2 Zr at 2.981", "bader_charge_e": -0.85}]}, "rigid_opening_r2SCAN": {"columns": ["opening_ang", "energy_J_per_m2", "traction_GPa"], "rows": ["0 | 0.0 | -0.07", "0.15 | 0.119 | 14.9", "0.3 | 0.419 | 24.4", "0.45 | 0.827 | 29.3", "0.55 | 1.127 | 30.2", "0.6 | 1.278 | 29.9", "0.8 | 1.838 | 25.2", "1.05 | 2.355 | 16.4", "1.4 | 2.771 | 8.46", "1.9 | 3.065 | 4.14", "2.6 | 3.255 | 2.03", "3.6 | 3.385 | 0.75", "apart | 3.452 | –"]}, "starts_on_the_coarser_mesh_r2SCAN": [{"start": "the rigid cut", "work_J_per_m2": 3.05, "ended": "as the one given"}, {"start": "the rigid cut", "cut": {"bonds_broken_in_the_cell": "1 Si–Si of 2.39 Å, 2 Si–Si of 2.60 Å, 4 Zr–Si of 2.72 Å, 4 Zr–Si of 2.82 Å", "outermost_atoms": "1 Si on the upper face and 1 Zr + 1 Si on the lower", "shape": "it shares one atomic plane's atoms between the sides"}, "work_J_per_m2": 3.83}, {"start": "the rigid cut", "cut": {"bonds_broken_in_the_cell": "1 Si–Si of 2.39 Å, 2 Si–Si of 2.60 Å, 4 Zr–Si of 2.72 Å, 2 Zr–Si of 2.82 Å, 2 Zr–Si of 2.98 Å", "outermost_atoms": "1 Si on the upper face and 1 Zr + 1 Si on the lower", "shape": "it shares one atomic plane's atoms between the sides"}, "work_J_per_m2": 4.22}, {"start": "the potential's lowest", "cut": {"bonds_broken_in_the_cell": "1 Si–Si of 2.39 Å, 2 Si–Si of 2.60 Å, 4 Zr–Si of 2.72 Å, 4 Zr–Si of 2.82 Å", "outermost_atoms": "1 Si on the upper face and 1 Zr + 1 Si on the lower", "shape": "it shares one atomic plane's atoms between the sides"}, "work_J_per_m2": 3.4}, {"start": "the potential's lowest", "cut": {"bonds_broken_in_the_cell": "1 Si–Si of 2.39 Å, 2 Si–Si of 2.60 Å, 4 Zr–Si of 2.72 Å, 2 Zr–Si of 2.82 Å, 2 Zr–Si of 2.98 Å", "outermost_atoms": "1 Si on the upper face and 1 Zr + 1 Si on the lower", "shape": "it shares one atomic plane's atoms between the sides"}, "work_J_per_m2": 3.39}, {"start": "a shake of the best", "work_J_per_m2": 3.05}, {"start": "the potential's lowest", "cells": 2, "cut": "another, which is stepped", "work_J_per_m2": 3.14}, {"start": "the potential's lowest", "cells": 2, "work_J_per_m2": 3.16}], "relaxed_slab_r2SCAN": {"work_function_eV": 4.39, "outermost_atoms_of_either_face": [{"element": "Si", "depth_ang": 0.0, "moved_outwards_ang": 0.13, "moved_sideways_ang": 0.27, "neighbours_ang": "1 Si at 2.350, 2 Zr at 2.771, 2 Zr at 2.829", "bader_charge_e": -0.7}, {"element": "Zr", "depth_ang": 0.2, "moved_outwards_ang": -0.07, "moved_sideways_ang": 0.01, "neighbours_ang": "2 Si at 2.667, 1 Si at 2.746, 2 Si at 2.771, 2 Si at 2.805", "bader_charge_e": 1.42}, {"element": "Si", "depth_ang": 0.23, "moved_outwards_ang": -0.1, "moved_sideways_ang": 0.03, "neighbours_ang": "2 Si at 2.475, 1 Zr at 2.792, 2 Zr at 2.805", "bader_charge_e": -0.59}, {"element": "Si", "depth_ang": 1.88, "moved_outwards_ang": 0.08, "moved_sideways_ang": 0.02, "neighbours_ang": "2 Si at 2.475, 2 Si at 2.646, 1 Zr at 2.746, 2 Zr at 2.858, 1 Zr at 2.887", "bader_charge_e": -0.57}, {"element": "Zr", "depth_ang": 1.89, "moved_outwards_ang": 0.07, "moved_sideways_ang": 0.07, "neighbours_ang": "2 Si at 2.736, 1 Si at 2.792, 2 Si at 2.829, 2 Si at 2.858, 1 Si at 2.887, 2 Si at 2.948", "bader_charge_e": 1.46}], "structure": {"cell_ang": [[3.686, 0.0, 0.0], [1.843, 7.434, 0.0], [0.0, 0.0, 29.0]], "atoms_ang": ["Zr -1.843 5.868 6.322", "Si -1.843 -3.680 6.348", "Si -1.843 0.493 6.117", "Zr -1.843 -5.925 8.008", "Si -1.843 3.693 7.999", "Si -1.843 -0.790 8.086", "Zr -1.843 5.844 9.925", "Si -1.843 -3.742 9.897", "Si -1.843 0.762 9.888", "Zr -1.843 -5.877 11.742", "Si -1.843 3.699 11.727", "Si -1.843 -0.759 11.744", "Zr -1.843 5.859 13.583", "Si -1.843 -3.714 13.583", "Si -1.843 0.767 13.583", "Zr -1.843 -5.859 15.416", "Si -1.843 3.714 15.416", "Si -1.843 -0.767 15.416", "Zr -1.843 5.877 17.256", "Si -1.843 -3.699 17.271", "Si -1.843 0.759 17.254", "Zr -1.843 -5.844 19.074", "Si -1.843 3.742 19.102", "Si -1.843 -0.762 19.111", "Zr -1.843 5.925 20.990", "Si -1.843 -3.693 21.000", "Si -1.843 0.790 20.913", "Zr -1.843 -5.868 22.677", "Si -1.843 3.680 22.650", "Si -1.843 -0.493 22.881"]}}, "run_times": ["r²SCAN relaxation of the crystal, in VASP (6 atoms): 765 s on 32 vCPUs (AMD EPYC).", "a search of cuts and their faces on the learned potential PET-MAD (30 atoms): 494 s on 16 vCPUs (AMD EPYC).", "r²SCAN relaxation of a slab, in VASP, 8 runs (30 to 60 atoms): 838 to 4,446 s each on 32 vCPUs (AMD EPYC, Intel Xeon).", "r²SCAN trial of moments, in VASP (30 atoms): 684 s on 32 vCPUs (AMD EPYC).", "r²SCAN relaxation of a slab, from a shake, in VASP (30 atoms): 1,042 s on 32 vCPUs (Intel Xeon).", "r²SCAN single point of a slab, in VASP, 5 runs (30 atoms): 322 to 1,836 s each on 32 vCPUs (AMD EPYC, Intel Xeon).", "r²SCAN single point of the closed cell, in VASP (30 atoms): 621 s on 32 vCPUs (AMD EPYC).", "r²SCAN single point of a partly opened cut, in VASP, 11 runs (30 atoms): 346 to 816 s each on 32 vCPUs (AMD EPYC, Intel Xeon).", "PBEsol relaxation of the crystal, in VASP (6 atoms): 126 s on 32 vCPUs (AMD EPYC).", "PBEsol single point of the closed cell, in VASP (30 atoms): 253 s on 32 vCPUs (AMD EPYC).", "PBEsol single point of a slab, in VASP, 2 runs (30 atoms): 279 to 409 s each on 32 vCPUs (AMD EPYC).", "PBEsol single point of a partly opened cut, in VASP (30 atoms): 353 s on 32 vCPUs (AMD EPYC).", "RPBE relaxation of the crystal, in VASP (6 atoms): 206 s on 32 vCPUs (AMD EPYC).", "RPBE single point of the closed cell, in VASP (30 atoms): 350 s on 32 vCPUs (AMD EPYC).", "RPBE single point of a slab, in VASP, 2 runs (30 atoms): 273 to 340 s each on 32 vCPUs (AMD EPYC).", "RPBE single point of a partly opened cut, in VASP (30 atoms): 393 s on 32 vCPUs (AMD EPYC).", "r²SCAN+rVV10 single point of the closed cell, in VASP (30 atoms): 430 s on 32 vCPUs (AMD EPYC).", "r²SCAN+rVV10 single point of a slab, in VASP, 2 runs (30 atoms): 531 to 839 s each on 32 vCPUs (AMD EPYC).", "r²SCAN+rVV10 single point of a partly opened cut, in VASP (30 atoms): 405 s on 32 vCPUs (AMD EPYC).", "a search of faces in a wider cell on the learned potential PET-MAD, 4 runs (60 atoms): 412 to 1,537 s each on 16 vCPUs (AMD EPYC, Intel Xeon).", "r²SCAN phonons and stiffness of the unstrained crystal, in VASP (36 atoms): 3,311 s on 32 vCPUs (AMD EPYC)."]}